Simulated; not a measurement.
{"formula": "YNiB4", "space_group": "I4/mmm", "property": "orbital make-up of the electronic states", "method": {"name": "r²SCAN, with Löwdin's projections of the states", "program": "our DFT code", "known_error": "In our tests on 61 crystals, our DFT code and VASP agreed within 0.05 eV on a centre and 1 point on a share nine times in ten, but another choice of orbitals often changes a share by 10 to 60% of itself, and typically moves a centre by 0.1 eV, or by 0.3 for an early metal's d and 0.7 for a metal's p."}, "notes": ["Our DFT code projects the states on free atoms' orbitals, made orthogonal by Löwdin's method, and our own script averages over energy, so counts and shares are approximate.", "A shell's centre is the mean energy of the middle 80% of its filled states, over all its element's atoms, and its marks are the means around their 10% and 90% points. Its count includes its share of the bonds, so a formally empty shell has one too.", "Energies are from the Fermi level, and states are counted down to −12 eV, or −17 for Y 4d and B 2p. A shell may have gaps between its marks, so its centre is a mean and needn't be a level. Weight in a distant band can pull a mark far out, and the centre too.", "Densities of states are of both spins, and are converged to about 5%, except beside narrow peaks and in dips. Those at the Fermi level are averaged over about 0.1 eV, so beside a steep edge they take in its tail.", "The rest of the states lies in shells that aren't named, such as most elements' outer s, or in no orbital, as between the atoms. Most metals' empty p shells aren't projected on, so their neighbours' counts and shares take in part of that weight.", "The d shell of Y is wide enough to take in part of the neighbours' states, so its weight in the filled states and at the Fermi level can be too high."], "values": {"filled_shells": {"Y 4d": {"electrons_per_atom": 1.9, "centre_eV": -4.02, "lower_mark_eV": -9.6, "upper_mark_eV": -0.7}, "Ni 3d": {"electrons_per_atom": 8.7, "centre_eV": -2.77, "lower_mark_eV": -4.5, "upper_mark_eV": -1.4}, "B 2p": {"electrons_per_atom": 2.6, "centre_eV": -4.95, "lower_mark_eV": -10.2, "upper_mark_eV": -1.6}}, "states_at_the_fermi_level_per_eV_per_atom": 0.28, "mean_states_per_eV_per_atom_in_ranges_from_the_fermi_level": {"−1.5 to 0 eV": 0.26, "−0.3 to 0 eV": 0.2, "0 to 0.3 eV": 0.35, "0 to 1.5 eV": 0.23}, "shares_at_the_fermi_level_percent": {"Ni 3d": 37, "B 2p": 33, "Y 4d": 25, "the rest": 5}, "states_at_the_fermi_level_per_eV_per_atom_of_its_element": {"Y 4d": 0.42, "Ni 3d": 0.63, "B 2p": 0.14}}, "structure": {"cell": {"a": 7.511, "c": 8.508}, "sites": [["Y", "4d", 0, 0.5, 0.25], ["Y", "4e", 0, 0, 0.2962], ["Ni", "8i", 0.2274, 0, 0], ["B", "16l", 0.2237, 0.3881, 0], ["B", "16m", 0.233, 0.233, 0.1524]], "relaxed_in": "r²SCAN", "starting_structure": "a calculated one from the Materials Project"}, "ground_state": {"method": "r²SCAN", "program": "our DFT code", "energy_above_hull_meV_per_atom": 0, "magnetic_order": "none"}, "notes_on_the_results": {"notes": ["Within 1.5 eV of the Fermi level the density of states, per eV and atom and averaged over about 0.1 eV, is highest (0.43) at the lower end of that range. Within 1.5 eV of the Fermi level it is lowest (0.12) at −0.45 eV."]}, "run_times": {"this_property": ["Our DFT code, r²SCAN single point with density of states (24 atoms, 7×7×7 k-mesh, 13×13×13 k-mesh for the density of states): 24 s on 16 vCPUs (AMD EPYC)."]}}